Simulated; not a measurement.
{"title": "GeCl₂ leaving (*Si)₂(*SiCl)GeCl, with its neighbour's Cl, on Si(100)-(2×1), with one Cl on each dimer atom", "sort": "elimination of a divalent product", "process": "chemical etching, by neutral molecules or atoms in a vacuum, with no ions, light or solvent", "equation": "(*Si)₂(*SiCl)GeCl → the surface without it + GeCl₂(g)", "notation": "A star marks an atom that is bound to the rest of the solid, a dot a dangling bond, and (g) one molecule or atom in the gas.", "surface": "Si(100)-(2×1), with one Cl on each dimer atom. Ge took the place of the reacting Si atom.", "series": [{"series": "A surface atom takes its neighbour's end group and leaves with two (the surface: Si(100)-(2×1), with one Cl on each dimer atom; the site: 1; the atom's end groups: Cl; the atom's bonds to the solid: 3; the group that moves: Cl)", "what_changes": "the reacting element", "here": "Ge"}, {"series": "A surface atom takes its neighbour's end group and leaves with two (the surface: Si(100)-(2×1), with one X on each dimer atom; the site: 1; the atom's end groups: X; the atom's bonds to the solid: 3; the reacting element: Ge; the group that moves: X)", "what_changes": "the halogen X", "here": "Cl"}], "method": {"slab": "The slab was cut from the bulk crystal, with 7 atomic layers and an H-capped back. The lowest 2 layers and their H are held. For this record DFT relaxed all but the 32 held atoms of the slab's 80 (GeSi₅₅H₁₆Cl₈), in a periodic cell of 10.87 by 10.87 Å at 90° (1.18 nm²) that is 25 Å high.", "dft": "Plane-wave PAW DFT, with a cutoff of 510 eV (around which the plane waves fade out), a 2×2 mesh of k-points shifted from Γ by 0.5 and 0.5 of a step, Gaussian smearing of 0.01 eV and a dipole correction. Each gas is one molecule in a box, at the same cutoff. Structures were converged on r²SCAN+rVV10's own forces, to 0.03 eV/Å unless a doubt says otherwise, by our optimiser, in which a learned potential only chooses the next point. Each energy is then a single point with a search for lower electronic states, magnetic ones included. The values in HSE06-D3(BJ), rev-vdW-DF2 and RPBE are such single points on r²SCAN+rVV10's structures, and not those methods' own minima or saddles. RPBE has no dispersion term, so can put a state that dispersion binds, as it does a large adsorbed molecule, far too high.", "search": "Paths were searched with the potential PET-MAD (PET-MAD-S 1.6, learned from r²SCAN without spin), with D3(BJ) added. From 3 choices of reacting atoms it relaxed 95 poses with the bonds half made, tried to climb from 5 of them to saddles, and drove the bonds from 10 other starts, and found 9 paths, repeats included. The choices were of these sorts: directly; with the two other neighbours drawn together; with the giver drawn towards the vacancy. 2 of the lowest paths were then tried in DFT. The record gives the lowest, preferring those without side reactions. Each saddle has a negative curvature in DFT, and was followed down on both sides. A lower path, or another reaction altogether, may exist. Beside those counts, a second search from 24 new starts, with another learned potential, offered DFT no further path. The lowest product was also sought by a second search, from new starts.", "zero_point_terms": "They are harmonic, from the vibrations of 14 atoms at and around the reacting bonds, with all the others held."}, "known_errors": ["Against seven measured activation energies of eliminations from silanes, halodisilanes and germanes in the gas, r²SCAN+rVV10 with zero-point terms was off by 0.18 eV on average (8%), and missed our mark on the changes between like reactions (0.28 eV off, or about 100% of their mean size). On those molecules ωB97M-V (7%) and CCSD(T) (5%) met our marks. Taking SiF₂, SiCl₂, GeCl₂ or GeBr₂ out of a whole dimer on a perfect (100) terrace needed about twice the energy that their measured desorption temperatures imply (2.1 eV or 93% more, for an assumed prefactor of 10¹⁴ per second), which missed our mark, so a real face probably loses them by another route.", "In a random 44 steps with a whole barrier, a harder search from another seed moved that by a mean 0.04 eV (3%), and lowered no highest saddle by over 0.05 eV, but in two it found only a barrier 0.3 or 0.5 eV (5 or 48%) higher. Of eight with a partial or stray path, it lowered one by 1.05 eV (75% of those barriers' mean). Of 11 with no barrier, it gave a saddle in one. ", "Energies are electronic ones, extrapolated to no smearing, with no zero-point, thermal or entropy terms and no spin–orbit coupling. They hold for this slab and coverage, and the slab's size wasn't varied for this case."], "doubts": ["This takes an atom from a perfect terrace, and leaves its neighbour stranded beside the vacancy. On a real face that neighbour can move away, and atoms at steps and defects can leave first, which weren't calculated.", "Some of these results are doubtful; see the notes after them."], "reacting_bonds": {"mechanism_searched": "The reacting Ge atom takes Cl from a neighbour to which it's bonded, and parts from all three of its neighbours.", "site_and_mechanism": "with the two other neighbours drawn together", "bonds_to_form": ["Ge49–Cl76"], "bonds_to_break": ["Si52–Cl76", "Ge49–Si41", "Ge49–Si48", "Ge49–Si52"], "pairs_that_the_search_drew_together": ["Si41–Si48"]}, "outcome": "One saddle was found on the path. After that the new bonds are made, but what leaves had to be dragged off, and fell back when it was let go, so the path's end is no minimum. The path's end lies 0.80 eV above the saddle, so the whole step needs more than its barrier. The step's largest rise is from the surface before the step to the products apart.", "values": [{"quantity": "barrier, for a part of the step", "definition": "The energy of the saddle less that of the surface before the step.", "eV": {"r²SCAN+rVV10": 3.55, "HSE06-D3(BJ)": 3.53, "rev-vdW-DF2": 3.1, "RPBE": 3.5}, "agreement": "The slab's 3 methods with dispersion span 0.45 eV, or 13% of r²SCAN+rVV10's value.", "zero_point_term_to_add_eV": {"r²SCAN+rVV10": -0.06}}, {"quantity": "largest rise", "definition": "Each method's own largest rise from one state to a later one, between the reactants and the products, among the states that it calculated. In r²SCAN+rVV10 it's from the surface before the step to the products apart.", "eV": {"r²SCAN+rVV10": 5.09, "HSE06-D3(BJ)": 5.26, "rev-vdW-DF2": 4.28, "RPBE": 3.5}, "agreement": "The slab's 3 methods with dispersion span 0.98 eV, or 19% of r²SCAN+rVV10's value.", "zero_point_term_to_add_eV": {"r²SCAN+rVV10": -0.11}}, {"quantity": "reaction energy", "definition": "The energy of the products apart less that of the surface before the step. It's negative where the step releases energy. The surface after is the lowest of 3 relaxed forms.", "eV": {"r²SCAN+rVV10": 5.09, "HSE06-D3(BJ)": 5.26, "rev-vdW-DF2": 4.28, "RPBE": 3.37}, "agreement": "The slab's 3 methods with dispersion agree on the sign, and span 0.98 eV, or 19% of r²SCAN+rVV10's value. RPBE, without dispersion, has the same sign as r²SCAN+rVV10.", "zero_point_term_to_add_eV": {"r²SCAN+rVV10": -0.11}}], "notes": ["A product with just the named bonds changed has the same energy within 1 meV, so the surface after the step is taken as its mirror image, with no more broken bonds than that.", "Where two minima follow each other on the path, the saddle between them wasn't located. They can differ in conformation or in bonding.", "No rate is given, since the barrier or the vibrations that were calculated don't support one.", "HSE06-D3(BJ)'s values are less sure, since the program warned of the saddle (dispersion reference change)."], "states": {"about": "All of these are r²SCAN+rVV10's, unless a key names another method. An atom's number is its place in the cell, and a bonded neighbour is any atom within about 1.3 times the sum of the covalent radii, which at a saddle can be a mere contact. Energies count from the surface before the step, with any arriving gas far away. An imaginary wavenumber is from DFT's curvature along a direction that the optimiser's model gave, so its size is a lower limit. Bader's charges are left out where their basins were doubtful, and on a slab with covalent bonds between like atoms, where their signs can mislead. Löwdin's are on another scale, and are too positive by the electrons that their orbitals miss, as their mean shows. Atoms' moments are Hirshfeld's. A slab's gap and edges are those of the whole thin slab at its k-points, surface states and underside included, so they aren't the material's own. Those points omit Γ, so they can overstate even the slab's gap, and serve only to compare states. Where a molecule has no bound empty level, its LUMO is a state of its box. The dipole is the whole cell's, and is positive where its positive end is on top.", "in_order": [{"state": "the surface before the step", "is": "a minimum", "energy_eV": 0.0, "lengths_Å": {"Ge49–Cl76": 3.71, "Si52–Cl76": 2.05, "Ge49–Si41": 2.4, "Ge49–Si48": 2.4, "Ge49–Si52": 2.46, "Si41–Si48": 3.92}, "bonded_neighbours_Å": {"Si41": "Si50 2.35, Si37 2.35, Si34 2.37, Ge49 2.40", "Si48": "Si56 2.35, Si36 2.35, Si33 2.37, Ge49 2.40", "Ge49": "Cl73 2.16, Si48 2.40, Si41 2.40, Si52 2.46", "Si52": "Cl76 2.05, Si43 2.35, Si44 2.35, Ge49 2.46", "Cl76": "Si52 2.05"}, "loewdin_charges_e": {"Si41": 0.02, "Si48": 0.02, "Ge49": 0.25, "Si52": 0.4, "Cl76": -0.18, "mean of all atoms": 0.04}, "gap_eV": {"r²SCAN+rVV10": 1.51, "HSE06-D3(BJ)": 1.95}, "band_edges_from_the_vacuum_eV": {"r²SCAN+rVV10": {"highest_filled": -6.27, "lowest_empty": -4.77}, "HSE06-D3(BJ)": {"highest_filled": -6.61, "lowest_empty": -4.65}}, "dipole_e_Å": -0.71}, {"state": "the path's start", "is": "a minimum", "energy_eV": 0.0, "lengths_Å": {"Ge49–Cl76": 3.72, "Si52–Cl76": 2.05, "Ge49–Si41": 2.4, "Ge49–Si48": 2.4, "Ge49–Si52": 2.46, "Si41–Si48": 3.92}}, {"state": "the saddle", "is": "a saddle", "energy_eV": 3.55, "lengths_Å": {"Ge49–Cl76": 2.8, "Si52–Cl76": 2.1, "Ge49–Si41": 3.43, "Ge49–Si48": 2.57, "Ge49–Si52": 4.27, "Si41–Si48": 3.68}, "angles_deg": {"Si52–Cl76–Ge49": 121, "Si41–Ge49–Cl76": 82, "Si48–Ge49–Cl76": 102, "Si52–Ge49–Cl76": 25}, "imaginary_wavenumber_per_cm": 68, "bonded_neighbours_Å": {"Si41": "Si37 2.34, Si50 2.36, Si34 2.37", "Si48": "Si36 2.37, Si33 2.37, Si56 2.38, Ge49 2.57", "Ge49": "Cl73 2.27, Si48 2.57", "Si52": "Cl76 2.10, Si44 2.33, Si43 2.34", "Cl76": "Si52 2.10"}, "loewdin_charges_e": {"Si41": 0.03, "Si48": -0.06, "Ge49": 0.35, "Si52": 0.34, "Cl76": -0.11, "mean of all atoms": 0.04}, "moments_muB": {"cell": 0.0, "Si52": -0.53, "Si41": 0.4}, "gap_eV": {"r²SCAN+rVV10": 0.54, "HSE06-D3(BJ)": 0.84}, "dipole_e_Å": -0.5}, {"state": "intermediate 1", "is": "a minimum", "energy_eV": 3.49, "lengths_Å": {"Ge49–Cl76": 2.65, "Si52–Cl76": 2.14, "Ge49–Si41": 3.84, "Ge49–Si48": 2.57, "Ge49–Si52": 4.32, "Si41–Si48": 3.83}}, {"state": "the path's end", "is": "no minimum, but the point to which the atoms were dragged", "energy_eV": 4.35, "lengths_Å": {"Ge49–Cl76": 2.28, "Si52–Cl76": 2.81, "Ge49–Si41": 4.33, "Ge49–Si48": 3.51, "Ge49–Si52": 3.93, "Si41–Si48": 2.99}}, {"state": "the surface after the step", "is": "a minimum", "lengths_Å": {"Si41–Si48": 3.63}, "bonded_neighbours_Å": {"Si41": "Si50 2.36, Si52 2.36, Si34 2.36, Si37 2.39", "Si48": "Si56 2.36, Si52 2.36, Si33 2.36, Si36 2.39", "Si52": "Si48 2.36, Si41 2.36"}, "loewdin_charges_e": {"Si41": 0.0, "Si48": 0.0, "Si52": 0.11, "mean of all atoms": 0.04}, "gap_eV": {"r²SCAN+rVV10": 0.77, "HSE06-D3(BJ)": 1.14}, "band_edges_from_the_vacuum_eV": {"r²SCAN+rVV10": {"highest_filled": -6.05, "lowest_empty": -5.28}, "HSE06-D3(BJ)": {"highest_filled": -6.33, "lowest_empty": -5.19}}, "dipole_e_Å": -0.61, "other_bonds_since_the_reactants": "Si41–Si52 and Si48–Si52 formed, and Si43–Si52 and Si44–Si52 parted"}, {"state": "the leaving gas", "is": "a molecule of GeCl₂", "lengths_Å": {"Ge49–Cl76": 2.18}, "bonded_neighbours_Å": {"Ge49": "Cl73 2.18, Cl76 2.18", "Cl76": "Ge49 2.18"}, "loewdin_charges_e": {"Ge49": 0.61, "Cl76": -0.23, "mean of all atoms": 0.05}, "homo_lumo_gap_eV": {"r²SCAN+rVV10": 3.62, "HSE06-D3(BJ)": 4.37}}]}, "structures": {"about": "Positions in Å of the reacting groups and the atoms that hold them, with the vacuum along +z. The minima and saddles are r²SCAN+rVV10's. The slab is periodic in its plane, so two bonded atoms may be printed a cell apart.", "the path's start": "Si33 -0.01 5.44 12.47; Si34 2.72 8.16 12.47; Si36 2.72 2.72 12.25; Si37 5.44 5.44 12.25; Si41 4.16 6.76 13.72; Si43 4.01 1.42 13.73; Si44 6.74 4.14 13.73; Si48 1.39 3.99 13.72; Ge49 3.23 4.92 14.94; Si50 5.95 7.66 14.95; Si52 4.97 3.18 14.95; Si56 0.49 2.20 14.95; Cl73 2.72 5.43 16.98; Cl76 5.48 2.67 16.87", "the saddle": "Si33 0.00 5.45 12.49; Si34 2.70 8.15 12.50; Si36 2.75 2.80 12.33; Si37 5.40 5.41 12.27; Si41 4.11 6.70 13.73; Si43 4.02 1.37 13.72; Si44 6.80 4.12 13.65; Si48 1.47 4.13 13.81; Ge49 2.24 5.06 16.09; Si50 5.93 7.60 14.94; Si52 5.56 2.63 14.94; Si56 0.49 2.24 14.87; Cl73 2.30 7.32 15.98; Cl76 4.66 3.71 16.50", "the surface after the step": "Si33 -0.02 5.44 12.45; Si34 2.71 8.18 12.45; Si36 2.79 2.77 12.27; Si37 5.38 5.37 12.27; Si41 4.03 6.69 13.72; Si43 4.32 1.70 13.71; Si44 6.45 3.83 13.71; Si48 1.46 4.12 13.72; Si50 5.88 7.57 14.89; Si52 3.36 4.80 14.96; Si56 0.58 2.27 14.89"}, "notes_on_the_results": {"doubts": ["By the surface after the step, Si43–Si52 and Si44–Si52 parted too. The equation doesn't show that, and the energies include it.", "The total spin changes between the saddle and intermediate 1. The crossing between the spin states wasn't calculated, and may lie higher or slow the step.", "The total spin changes between intermediate 1 and the path's end. The crossing between the spin states wasn't calculated, and may lie higher or slow the step.", "The program warned of the electronic state or energy of intermediate 1 (changed order)."]}, "run_times": ["r²SCAN+rVV10 relaxation, with the learned potential PET-MAD choosing the steps, 7 runs (77 to 80 atoms): 25 to 272 s each on 16 vCPUs (AMD EPYC, Intel Xeon).", "r²SCAN+rVV10 single point, with a search for lower electronic states, 12 runs (77 to 80 atoms): 63 to 250 s each on 16 vCPUs (AMD EPYC, Intel Xeon).", "search for the step's paths with the learned potential PET-MAD and D3(BJ) (80 atoms): 1,583 s on 16 vCPUs (Intel Xeon).", "starts for a second search with the learned potential PET-MAD and D3(BJ) (80 atoms): 190 s on 8 vCPUs (AMD EPYC).", "searches for saddles and their ends with a learned potential, and not DFT (80 atoms): 21 s on one shared H100.", "r²SCAN+rVV10 search for saddles and their ends in the DFT code, with the learned potential PET-MAD choosing the steps (80 atoms): 13,767 s on 16 vCPUs (AMD EPYC).", "search for the lowest product with the learned potential PET-MAD and D3(BJ) (80 atoms): 174 s on 16 vCPUs (AMD EPYC).", "first guesses at the step's saddles with the learned potential PET-MAD and D3(BJ) (80 atoms): 147 s on 16 vCPUs (Intel Xeon).", "relaxations with a learned potential, and not DFT (77 atoms): 8 s on one shared H100.", "checks of the proposed structures with the learned potential PET-MAD and D3(BJ) (80 atoms): 21 s on 8 vCPUs (AMD EPYC).", "r²SCAN+rVV10 relaxation of a molecule in the DFT code, with the learned potential PET-MAD choosing the steps (3 atoms): 13 s on 8 vCPUs (AMD EPYC).", "r²SCAN+rVV10 single point of a molecule in the DFT code, with a search for lower electronic states (3 atoms): 22 s on 8 vCPUs (AMD EPYC).", "rev-vdW-DF2 single point, with a search for lower electronic states, 2 runs (77 to 80 atoms): 52 to 71 s each on 16 vCPUs (AMD EPYC).", "RPBE single point, with a search for lower electronic states, 2 runs (77 to 80 atoms): 31 to 94 s each on 16 vCPUs (AMD EPYC, Intel Xeon).", "HSE06-D3(BJ) single point, with a search for lower electronic states, 2 runs (77 to 80 atoms): 13 to 17 s each on one H200.", "rev-vdW-DF2 single point of a molecule in the DFT code, with a search for lower electronic states (3 atoms): 19 s on 8 vCPUs (AMD EPYC).", "RPBE single point of a molecule in the DFT code, with a search for lower electronic states (3 atoms): 12 s on 8 vCPUs (AMD EPYC).", "HSE06-D3(BJ) single point of a molecule in the DFT code, with a search for lower electronic states (3 atoms): 20 s on 8 vCPUs (AMD EPYC).", "rev-vdW-DF2 single points on 2 structures in the DFT code, with a search for lower electronic states (80 atoms): 247 s on 16 vCPUs (Intel Xeon).", "RPBE single points on 2 structures in the DFT code, with a search for lower electronic states (80 atoms): 122 s on 16 vCPUs (AMD EPYC).", "HSE06-D3(BJ) single points on 2 structures in the DFT code, with a search for lower electronic states (80 atoms): 25 s on one H200.", "r²SCAN+rVV10 force constants by finite differences in the DFT code, 3 runs (77 to 80 atoms): 543 to 2,654 s each on 16 vCPUs (AMD EPYC, Intel Xeon).", "r²SCAN+rVV10 force constants by finite differences in the DFT code (3 atoms): 53 s on 8 vCPUs (AMD EPYC)."]}